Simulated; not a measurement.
{"formula": "CuAl", "space_group": "C2/m", "property": "thermal expansion", "method": {"name": "the quasi-harmonic approximation to first order (Grüneisen's relation), by finite displacements in r²SCAN", "program": "The DFT code for the forces and stresses, with our own scripts for the phonons and their sums", "known_error": "In our test of r²SCAN on 24 metals, mostly elements, the mean coefficient near 300 K was typically 10% from the measured one, and nine in ten were within 27%, while along an axis r²SCAN and PBEsol differed by up to 7 × 10⁻⁶/K in seven metals, and by 17 in a layered one."}, "notes": ["The phonons are frozen waves at 2 special wavevectors, in supercells of up to 20 atoms, with the crystal pulled and pushed by up to 0.8%.", "The modes and the stiffness are kept as at 0 K, so above 300 K a real crystal's coefficient usually rises further than these do.", "The full quasi-harmonic approximation, which lets the crystal soften as it swells, is no surer than the first order. Here the full approximation takes each frequency as a straight line in the strain. In our test on seven cubic crystals, a fifth to a third of its rise over the first-order value came from that simplification.", "The listed modes are at the volume of 0 K, and their Grüneisen parameters are for pressure from all sides. A single mode's is less sure than a group's, above all at a low frequency.", "In a metal the axes are much less sure than their mean.", "Left out are defects, melting and other changes of phase, and any anharmonicity beyond the modes' shift with strain.", "A mean coefficient is over the directions, and at one temperature unless a range is named. The bulk moduli are Reuss's bound. Those at 0 and 300 K are the static lattice's at those temperatures' volumes, so they have only the softening that comes from swelling. The modes are grouped by frequency, and their Grüneisen parameters are weighted by heat capacity. Those, the thermal pressures and any compliances are at the volume of 0 K with zero-point motion, and the mean coefficient is the thermal pressure over three times the modulus there.", "Wavevectors q are in the reciprocal axes of the conventional cell."], "caution": "Some of these results are doubtful; see the notes after them.", "values": {"mean_linear_expansion_at_300_K_1e-6_per_K": 13.0, "expansion_by_axis_at_300_K_1e-6_per_K": {"a": 12.9, "b": 13.0, "c": 12.7}, "principal_expansions_at_300_K_1e-6_per_K": [12.6, 13.0, 13.3], "mean_linear_expansion_by_temperature_1e-6_per_K": {"100 K": 7.2, "200 K": 11.6, "300 K": 13.0, "400 K": 13.5, "500 K": 13.8, "700 K": 14.1, "1000 K": 14.2, "1300 K": null}, "mean_linear_expansion_from_300_to_1000_K_1e-6_per_K": 13.9, "fully_quasi_harmonic_expansion_at_300_K_1e-6_per_K": 13.8, "mean_gruneisen_parameter_at_300_K": 1.74, "mean_frequency_by_third_of_the_modes_cm-1": {"lowest": 125, "middle": 196, "highest": 310}, "gruneisen_parameter_by_third_of_the_modes": {"lowest": 1.6, "middle": 1.8, "highest": 1.8}, "part_of_mean_expansion_by_third_of_the_modes_1e-6_per_K": {"lowest": 4.1, "middle": 4.7, "highest": 4.2}, "thermal_pressure_at_300_K_MPa_per_K": 4.8, "zero_point_swelling_percent_of_volume": 0.65, "volume_at_300_K_Å3_per_atom": 13.88, "density_at_300_K_g_per_cm3": 5.41, "static_bulk_modulus_GPa": 126, "bulk_modulus_at_0_K_GPa": 123, "bulk_modulus_at_300_K_GPa": 119, "heat_capacity_at_constant_pressure_at_300_K_J_per_K_mol_atoms": 23.3, "specific_heat_at_300_K_J_per_g_K": 0.515, "electrons_part_of_heat_capacity_J_per_K_mol_atoms": 0.1, "calculated_wavevectors": [{"at": "q = (1, 0, 1/2)", "percent_of_zone": 50.0, "modes_as_cm-1_and_gruneisen_parameter": [[81, 1.3], [84, 0.8], [100, 1.4], [103, 1.7], [126, 1.0], [130, 2.2], [137, 2.3], [143, 1.6], [143, 1.9], [149, 1.9], [150, 1.9], [168, 1.8], [172, 1.86], [174, 2.16], [182, 1.89], [188, 1.83], [221, 1.79], [227, 1.83], [236, 1.87], [243, 1.81], [247, 1.66], [248, 1.85], [261, 2.0], [264, 2.13], [291, 1.92], [331, 1.82], [340, 1.78], [344, 1.74], [347, 1.81], [390, 1.64]]}, {"at": "q = (1/2, 1/2, 0)", "percent_of_zone": 50.0, "modes_as_cm-1_and_gruneisen_parameter": [[101, 1.4], [111, 1.3], [119, 1.7], [126, 0.9], [130, 1.6], [136, 1.7], [140, 1.5], [146, 1.6], [146, 1.6], [154, 1.9], [158, 2.1], [166, 2.1], [166, 1.8], [184, 1.77], [190, 1.74], [204, 1.68], [210, 1.61], [211, 1.85], [228, 1.71], [238, 1.8], [239, 1.83], [260, 2.01], [277, 2.11], [277, 1.85], [285, 1.9], [337, 1.75], [350, 1.7], [359, 1.72], [359, 1.73], [393, 1.64]]}]}, "measured": ["Measured: density 5.31 g/cm³ (η).", "Measured: heat capacity 48.2 J/(mol K) (298 K).", "Measured: linear thermal expansion coefficient 11.9 10⁻⁶/K.", "Measured: volume 14.03 Å³/atom (diffraction)."], "structure": {"cell": {"a": 11.989, "b": 4.064, "c": 6.859, "beta": 124.98}, "sites": [["Cu", "2a", 0, 0, 0], ["Cu", "4i", 0.1088, 0, 0.4455], ["Cu", "4i", 0.2579, 0, 0.2753], ["Al", "2d", 0, 0.5, 0.5], ["Al", "4i", 0.1557, 0, 0.8499], ["Al", "4i", 0.3773, 0, 0.7591]], "relaxed_in": "r²SCAN", "starting_structure": "a measured one from the Crystallography Open Database"}, "ground_state": {"method": "r²SCAN", "program": "dft", "energy_above_hull_meV_per_atom": 0, "magnetic_order": "none"}, "notes_on_the_results": {"notes": ["As a check, a set that samples the zone more coarsely (one special wavevector, in a supercell of 20 atoms) gives a mean coefficient of 13.2 × 10⁻⁶/K and a mean Grüneisen parameter of 1.76. In one direction the two sets' coefficients differ by up to 1.1 × 10⁻⁶/K. Both sets were chosen by the learned potentials PET-OMAD and PET-MAD, which give 15.7 and 13.3 × 10⁻⁶/K for the mean coefficient, on structures that the potentials relaxed and DFT didn't.", "By 1300 K its length in one direction has changed by over 1.7%, beyond which this first-order theory isn't trusted. At face value, and if the crystal stays solid, its mean coefficient is 14.3 × 10⁻⁶/K at 1300 K, which isn't counted as a result.", "In the coarser set of wavevectors, the Grüneisen parameters of the groups of modes differ by up to 0.05, and their mean frequencies by up to 4%.", "No mode at these wavevectors has a negative Grüneisen parameter.", "In so low a symmetry the expansion's principal directions needn't be the cell's axes. That of the lowest coefficient lies at 40° to a, 90° to b and 15° to c, and that of the highest at 50° to a, 90° to b and 75° to c. At the rate that holds at 300 K, β changes by −0.03° for each 1000 K.", "In DFT the crystal has no imaginary mode at the wavevectors that were calculated for these numbers, near the volume that zero-point motion gives it. The electrons are smeared by 0.25 eV, which can hide an instability that comes from states near the Fermi level. The crystal is stable throughout the zone in the learned potentials PET-OMAD, PET-MAD and PET-OMat, on structures that the potentials relaxed and DFT didn't.", "A separate calculation of its harmonic spectrum, by frozen waves, found no imaginary mode at its own wavevectors."]}, "run_times": {"this_property": ["The learned potential PET-OMAD, relaxation, and quasi-harmonic phonons in supercells (10-atom unit cell): 2.2 min on 4 vCPUs (AMD EPYC).", "The learned potential PET-MAD, relaxation, and quasi-harmonic phonons in supercells (10-atom unit cell): 2.8 min on 4 vCPUs (AMD EPYC).", "The learned potential PET-OMat, relaxation, and quasi-harmonic phonons in supercells (10-atom unit cell): 1.8 min on 4 vCPUs (AMD EPYC).", "r²SCAN single point, 248 runs: from 7 s (10 atoms, 480 k-points) to 54 s (20 atoms, 120 k-points) on 16 vCPUs, summing to 92 min.", "Together these used 25 vCPU-hours."]}}